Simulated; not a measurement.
{"formula": "C8H8N6NiS2", "space_group": "P2_1/c", "property": "refractive index and optical absorption", "method": {"name": "r²SCAN+rVV10 by independent particles, moved to HSE06's gap, without excitons, local fields, phonons or spin–orbit coupling", "program": "dft", "known_error": "We have no test on magnets, and in our tests on 54 other crystals with direct gaps over 1.2 eV, it missed the refractive index measured below the gap by 3% on average."}, "notes": ["In a magnet one shift for all transitions is crude, and those within an ion's own shell, which colour many such crystals, are missing. Local fields would lower the index and the absorption most for light polarised perpendicular to its chains.", "HSE06 can open a false gap in a magnetic chalcogenide, pnictide or intermetallic compound of V, Cr, Fe, Co or Ni that is really a metal, or make a real gap far too wide: in one of our tests three times the measured one.", "The onsets share the error of HSE06's gap. In our tests on 44 magnetic insulators of 3d metals, HSE06 missed the measured gap, mostly an edge of absorption, by 0.7 eV on average, and was usually too wide.", "Coordinates of k are in the reciprocal axes of the conventional cell.", "The remaining notes are on the crystal's structure and ground state.", "Without a U, the gap in r²SCAN+rVV10 of a compound with moments on an open d shell can be several times too narrow.", "r²SCAN+rVV10 can choose the wrong magnetic order, or give one to a crystal that really has none."], "caution": "The crystal's structure or ground state is in some doubt; see the notes after the results.", "structure": {"cell": {"a": 7.588, "b": 5.501, "c": 13.771, "beta": 108.01}, "sites": [["Ni", "2a", 0, 0, 0], ["C", "4e", 0.0646, 0.0151, 0.4001], ["C", "4e", 0.3482, 0.7111, 0.1281], ["C", "4e", 0.4158, 0.0703, 0.0873], ["C", "4e", 0.4633, 0.2672, 0.8345], ["N", "4e", 0.0827, 0.2078, 0.4379], ["N", "4e", 0.2738, 0.5772, 0.579], ["N", "4e", 0.4241, 0.0384, 0.861], ["H", "4e", 0.2631, 0.5587, 0.1337], ["H", "4e", 0.2962, 0.5369, 0.3477], ["H", "4e", 0.3566, 0.1104, 0.2916], ["H", "4e", 0.4071, 0.251, 0.056], ["S", "4e", 0.026, 0.7467, 0.3469]], "relaxed_in": "r²SCAN+rVV10", "starting_structure": "a measured one from the Crystallography Open Database"}, "values": {"refractive_index_at_long_wavelengths": 1.83, "electronic_permittivity": 3.33, "refractive_index_at_589_nm": 1.87, "refractive_index_at_589_nm_by_polarisation": {"at 17° from c": 1.71, "at 35° from a": 1.79, "along b": 2.08}, "birefringence_at_long_wavelengths": 0.34, "birefringence_at_589_nm": 0.371, "abbe_number": 29, "onset_of_direct_absorption_at_1_per_μm_eV": 4.22, "onset_above_band_gap_eV": 0.25, "onset_of_direct_absorption_at_10_per_μm_eV": 4.34, "direct_absorption_at_589_nm_per_μm": 0, "efficiency_of_an_ideal_solar_cell_0.5_μm_thick_by_direct_absorption_percent": 0.0}, "ground_state": {"method": "r²SCAN+rVV10", "program": "dft", "energy_above_hull_meV_per_atom": 195, "magnetic_order": "ferromagnetic", "kind_of_order_is_decided_in_this_method": false}, "notes_on_the_results": {"notes": ["Every transition is moved up by 1.66 eV, which makes the least direct gap 4.19 eV, as in HSE06. The band gap in HSE06 is 3.98 eV, and without a phonon or the flip of a spin nothing is absorbed between the two.", "The transition across r²SCAN+rVV10's least direct gap, at the zone-boundary point k = (0, 0.5, 0.5), is forbidden or nearly so: its Kane energy 2|p|²/m is under 0.01 eV. The first transition at that point whose mean Kane energy is 1 eV or more lies 0.26 eV higher.", "Some polarisation reaches 1 per μm at 4.20 eV, and at 5.23 eV all of them do, a spread of 1.04 eV. The first polarisation lies along b and the last at 31° from a, 90° apart.", "Up to 11 eV, the mean ε₂, smoothed, has peaks of 1.5 at 4.5 eV, 0.94 at 5.7 eV, 6.1 at 7.7 eV and 2.3 at 9.7 eV.", "The remaining notes are on the crystal's structure and ground state.", "Its volume ends 5% smaller than in the measured structure from which it began. The calculation leaves out thermal and zero-point expansion.", "The magnetic order is undecided, since the lowest states are too close to rank with confidence."]}, "run_times": {"this_property": ["HSE06 single point with band energies (50 atoms, 12 k-points, bands at 6 k-points, spin-polarised): 95 s on 16 vCPUs (AMD EPYC).", "r²SCAN+rVV10 single point with independent-particle optics, 2 runs (50 atoms, 96 k-points, spin-polarised): 2.5 min (1 k-point for the optics, 82 empty bands) and 28 min (138 empty bands) on 16 vCPUs (AMD EPYC).", "Together these used 8.5 vCPU-hours."]}}